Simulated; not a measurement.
{"material": "amorphous Sb₄₃Ge₂₂Te₃₅", "nominal_atomic_percent": {"Ge": 22.0, "Sb": 43.0, "Te": 35.0}, "how_its_cells_were_made": "A learned potential (a NEP) cooled 6 melts of about 100 atoms (starting temperature 1200 K) at 0.7 to 2.1 K/ps, under 0.3 GPa, and another, PET-MAD, annealed them. VASP, in r²SCAN+rVV10 without spin, then relaxed each glass's atoms and volume at 0 K. The melts were cooled under a load, which was chosen to bring six trial glasses near their measured densities. So fast a quench leaves more disorder than a real glass has, and the composition may really crystallise or unmix.", "cell": "Number 6 of 6. One cell's values scatter about the glass's.", "atoms_in_the_cell": {"Ge": 22, "Sb": 44, "Te": 36}, "structure": {"method": "A learned potential's quench, last relaxed in r²SCAN+rVV10 by our DFT code.", "cubic_cell_side_angstrom": 14.921, "positions_angstrom": {"Ge": [[10.11, 0.03, 8.14], [10.01, 2.5, 3.28], [14.18, 4.08, 10.44], [4.21, 9.67, 13.03], [14.32, 8.45, 9.66], [8.3, 8.99, 5.96], [7.79, 4.5, 13.4], [9.72, 5.2, 10.14], [4.9, 7.27, 13.33], [11.28, 6.52, 11.46], [2.69, 12.6, 10.18], [9.15, 13.23, 0.09], [12.48, 12.82, 13.35], [12.45, 2.23, 10.21], [2.52, 9.1, 1.61], [2.9, 13.67, 14.82], [13.74, 0.03, 10.04], [0.6, 3.24, 12.33], [10.05, 8.62, 4.25], [9.54, 6.02, 7.76], [10.1, 2.84, 10.92], [13.66, 6.45, 11.0]], "Sb": [[5.99, 11.65, 13.52], [1.32, 4.95, 14.18], [2.49, 6.72, 12.22], [3.38, 10.04, 4.25], [6.39, 1.0, 0.92], [0.52, 6.65, 6.2], [13.88, 2.54, 5.9], [2.85, 5.52, 2.76], [8.04, 6.62, 0.17], [10.1, 14.76, 3.86], [12.42, 8.85, 7.71], [8.83, 6.32, 3.43], [14.28, 9.19, 5.59], [6.58, 7.17, 5.01], [7.14, 2.99, 6.42], [4.76, 13.32, 8.51], [0.57, 3.51, 8.15], [12.58, 10.03, 13.49], [4.92, 2.83, 11.43], [0.73, 12.05, 7.35], [9.09, 8.75, 8.46], [14.11, 6.78, 13.65], [14.46, 10.61, 11.35], [3.06, 4.15, 6.72], [2.49, 1.37, 12.25], [7.32, 5.78, 11.13], [11.73, 5.16, 13.76], [11.98, 11.62, 9.73], [12.61, 8.16, 3.52], [9.6, 2.46, 13.56], [9.43, 11.7, 7.96], [14.4, 0.39, 1.49], [7.89, 3.32, 1.81], [7.29, 11.44, 5.66], [13.14, 13.48, 7.84], [14.71, 14.12, 12.44], [4.98, 10.75, 7.23], [9.88, 10.94, 2.85], [10.52, 9.1, 11.53], [6.29, 9.33, 9.43], [0.57, 12.14, 4.36], [12.67, 4.93, 4.68], [2.57, 14.25, 6.78], [9.87, 4.37, 5.3]], "Te": [[12.69, 6.02, 7.61], [1.78, 9.91, 14.06], [4.63, 1.92, 7.46], [13.61, 1.7, 13.41], [11.18, 11.6, 5.77], [1.27, 0.98, 9.25], [0.65, 7.16, 2.1], [1.67, 7.84, 8.49], [11.55, 2.41, 7.69], [10.75, 7.12, 0.55], [7.63, 0.27, 13.39], [12.32, 3.14, 2.23], [5.85, 3.21, 3.8], [4.67, 12.27, 1.17], [2.63, 1.36, 0.23], [6.72, 5.75, 7.53], [10.81, 13.57, 11.44], [3.4, 10.01, 10.55], [3.24, 13.22, 4.13], [8.29, 1.53, 9.52], [14.03, 14.52, 4.22], [4.64, 7.52, 1.06], [3.4, 4.9, 10.24], [11.77, 14.19, 0.63], [7.37, 11.57, 10.69], [1.81, 3.13, 4.38], [0.55, 12.76, 0.71], [5.36, 3.69, 14.09], [6.01, 9.96, 3.32], [7.97, 8.24, 12.62], [7.8, 13.85, 2.43], [4.1, 13.56, 12.36], [3.25, 7.15, 5.06], [8.64, 10.51, 0.15], [8.39, 0.15, 6.07], [12.6, 10.68, 2.18]]}}, "density": {"method": "The volume that VASP's r²SCAN+rVV10 gave after the learned potential's quench.", "known_error": "It was about 4% under the measured density in 32 chalcogenide glasses and films.", "g_per_cm3": 5.77}, "thermal_conductivity": {"method": "Calculated by the harmonic theory of Allen and Feldman, in r²SCAN+rVV10 without spin, by our plane-wave PAW DFT code. That relaxed the cell's atoms again at its volume, to 0.003 eV/Å, and found its force constants by perturbation theory, at 300 eV and Γ. They were interpolated to 4×4×4 wavevectors. The long-ranged forces of the Born charges are left out in this cell, where the filled and empty levels at that k-point, which may be a defect's, lie within 0.5 eV, and the levels there are smeared by 0.05 eV. A mode's diffusivity sums its couplings to the others by the heat flux, and we gave that sum's delta function a Gaussian's standard deviation of 0.29 meV, which is four spacings of the lower half of the modes. The modes have Bose–Einstein statistics, and the structure is frozen at every temperature. Anharmonicity, the long free paths of sound waves, any electrons' heat and a film's interfaces are left out.", "known_error": "It usually reads low, and it failed its check on changes. For about 35 chalcogenide glasses and films at room temperature, it gave a median of about 0.75 of the measured value, and 0.6 to 1.15 for eight in ten. Most bulk selenides read about 0.7, as did Ge₂Sb₂Te₅, the best-measured film, while one laboratory's films and two Te-rich glasses mostly read high. It followed the changes among bulk Ge–Ga–Se glasses, but among like tellurides it did worse than assuming none. Other temperatures are unchecked, and many such glasses soften or crystallise below 600 K.", "cautions": ["Some of these results are doubtful; see the notes after them."], "at_300_k_w_per_m_k": 0.157, "along_x_y_and_z_at_300_k_w_per_m_k": [0.152, 0.147, 0.171], "by_temperature_w_per_m_k": {"100 K": 0.147, "150 K": 0.153, "200 K": 0.155, "250 K": 0.156, "300 K": 0.157, "400 K": 0.157, "500 K": 0.157, "600 K": 0.158}, "notes_on_the_results": {"cautions": ["In this cell, some interpolated modes away from Γ are imaginary, and are left out."]}}, "notes_on_the_results": {"remarks": ["2 of the 6 melts showed Bragg peaks at first, and ended amorphous only when cooled again, faster."]}, "run_times": ["r²SCAN+rVV10 relaxation, perturbation theory and Allen–Feldman sums in our DFT code (102 atoms): 2,899 s on 16 vCPUs (AMD EPYC)."]}